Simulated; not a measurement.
{"series": "Ions by the loss of Me from MCp2Me, in the gas", "what_changes": "the central atom, M", "about": "These values are gathered from the members' own records, and the series may have further members that aren't given here. A pair of members is compared in the methods that have both. The methods disagree on it if two put it in opposite orders, each by more than any stated margin, and it's otherwise too close to tell if one is within that margin. Signs are counted likewise. A percentage is null where the mean size is within the margin. Agreement between methods doesn't show that they're right.", "quantities": [{"quantity": "the threshold at 0 K of dissociative attachment, with the electron on what is lost, in eV", "methods_and_checks": ["A threshold is the least energy that an electron has to bring for the parts at rest, with no barrier or resonance calculated, and a negative one means that the step gives out energy. Single points in PySCF, in a triple-zeta basis with diffuse functions (quadruple zeta for CCSD(T)), on ωB97X-D3(BJ) structures, with a shared spin–orbit shift and, unless the value is vertical, zero-point energy. A member may never have been made. Each ion has the lowest form that any start reached. Other isomers weren't searched for, and may lie lower. Thresholds of attachment aren't checked against measurements."], "members": [{"member": "e⁻ + TiCp2Me → TiCp2 + CH3⁻", "ωB97M-V": 2.03, "PBE0-D3(BJ)": 2.13, "r²SCAN-D4": 2.19, "B2GP-PLYP-D3(BJ)": 2.22}, {"member": "e⁻ + ZrCp2Me → ZrCp2 + CH3⁻", "ωB97M-V": 2.9, "PBE0-D3(BJ)": 2.86, "r²SCAN-D4": 2.81, "B2GP-PLYP-D3(BJ)": 2.98}, {"member": "e⁻ + HfCp2Me → HfCp2 + CH3⁻", "note": "The singlet of HfCp2 lies too close to its triplet to be sure of its spin.", "ωB97M-V": 3.25, "PBE0-D3(BJ)": 3.17, "r²SCAN-D4": 3.12, "B2GP-PLYP-D3(BJ)": 3.26}, {"member": "e⁻ + MoCp2Me → MoCp2 + CH3⁻", "ωB97M-V": 1.74, "PBE0-D3(BJ)": 1.8, "r²SCAN-D4": 1.8, "B2GP-PLYP-D3(BJ)": 1.95}], "agreement": {"margin": 0.05, "all methods": {"on_each_member's_sign": {"agree": 4, "disagree": 0}, "on_each_pair's_order": {"agree": 6, "disagree": 0}}, "PBE0-D3(BJ) against ωB97M-V": {"on_each_member's_sign": {"agree": 4, "disagree": 0}, "on_each_pair's_order": {"agree": 6, "disagree": 0}, "mean_difference": 0.01, "mean_absolute_difference_as_percent_of_the_mean_size": 2.8, "mean_absolute_difference_in_changes_between_members_as_percent_of_their_mean_size": 11.9}, "r²SCAN-D4 against ωB97M-V": {"on_each_member's_sign": {"agree": 4, "disagree": 0}, "on_each_pair's_order": {"agree": 6, "disagree": 0}, "mean_difference": 0.0, "mean_absolute_difference_as_percent_of_the_mean_size": 4.4, "mean_absolute_difference_in_changes_between_members_as_percent_of_their_mean_size": 18.9}, "B2GP-PLYP-D3(BJ) against ωB97M-V": {"on_each_member's_sign": {"agree": 4, "disagree": 0}, "on_each_pair's_order": {"agree": 6, "disagree": 0}, "mean_difference": 0.123, "mean_absolute_difference_as_percent_of_the_mean_size": 4.9, "mean_absolute_difference_in_changes_between_members_as_percent_of_their_mean_size": 13.1}}}, {"quantity": "the threshold at 0 K of dissociative ionisation, in eV", "methods_and_checks": ["A threshold is the least energy that an electron has to bring for the parts at rest, with no barrier or resonance calculated, and a negative one means that the step gives out energy. Single points in PySCF, in a triple-zeta basis with diffuse functions (quadruple zeta for CCSD(T)), on ωB97X-D3(BJ) structures, with a shared spin–orbit shift and, unless the value is vertical, zero-point energy. A member may never have been made. Each ion has the lowest form that any start reached. Other isomers weren't searched for, and may lie lower. The check that follows covers only the members that are marked as within it. On 16 measured thresholds of dissociative ionisation (of halomethanes, three hydrides and three carbonyls), ωB97M-V is off by a mean of 0.25 eV (2.1%), which passes the limit of 3% that was set beforehand, as do its trends."], "members": [{"member": "e⁻ + TiCp2Me → TiCp2⁺ + CH3 + 2 e⁻", "ωB97M-V": 7.92, "PBE0-D3(BJ)": 7.8, "r²SCAN-D4": 7.79, "B2GP-PLYP-D3(BJ)": 7.85}, {"member": "e⁻ + ZrCp2Me → ZrCp2⁺ + CH3 + 2 e⁻", "ωB97M-V": 8.16, "PBE0-D3(BJ)": 8.03, "r²SCAN-D4": 8.0, "B2GP-PLYP-D3(BJ)": 8.12}, {"member": "e⁻ + HfCp2Me → HfCp2⁺ + CH3 + 2 e⁻", "ωB97M-V": 8.53, "PBE0-D3(BJ)": 8.41, "r²SCAN-D4": 8.39, "B2GP-PLYP-D3(BJ)": 8.5}, {"member": "e⁻ + MoCp2Me → MoCp2⁺ + CH3 + 2 e⁻", "ωB97M-V": 7.66, "PBE0-D3(BJ)": 7.53, "r²SCAN-D4": 7.51, "B2GP-PLYP-D3(BJ)": 7.81}], "agreement": {"margin": 0.05, "all methods": {"on_each_member's_sign": {"agree": 4, "disagree": 0}, "on_each_pair's_order": {"agree": 5, "disagree": 0, "too_close_to_tell": 1}}, "PBE0-D3(BJ) against ωB97M-V": {"on_each_member's_sign": {"agree": 4, "disagree": 0}, "on_each_pair's_order": {"agree": 6, "disagree": 0}, "mean_difference": -0.125, "mean_absolute_difference_as_percent_of_the_mean_size": 1.5, "mean_absolute_difference_in_changes_between_members_as_percent_of_their_mean_size": 1.4}, "r²SCAN-D4 against ωB97M-V": {"on_each_member's_sign": {"agree": 4, "disagree": 0}, "on_each_pair's_order": {"agree": 6, "disagree": 0}, "mean_difference": -0.145, "mean_absolute_difference_as_percent_of_the_mean_size": 1.8, "mean_absolute_difference_in_changes_between_members_as_percent_of_their_mean_size": 3.5}, "B2GP-PLYP-D3(BJ) against ωB97M-V": {"on_each_member's_sign": {"agree": 4, "disagree": 0}, "on_each_pair's_order": {"agree": 5, "disagree": 0, "too_close_to_tell": 1}, "mean_difference": 0.0025, "mean_absolute_difference_as_percent_of_the_mean_size": 0.9, "mean_absolute_difference_in_changes_between_members_as_percent_of_their_mean_size": 23.5}}}, {"quantity": "the threshold at 0 K of dissociative attachment, with the electron on what remains, in eV", "methods_and_checks": ["A threshold is the least energy that an electron has to bring for the parts at rest, with no barrier or resonance calculated, and a negative one means that the step gives out energy. Single points in PySCF, in a triple-zeta basis with diffuse functions (quadruple zeta for CCSD(T)), on ωB97X-D3(BJ) structures, with a shared spin–orbit shift and, unless the value is vertical, zero-point energy. A member may never have been made. Each ion has the lowest form that any start reached. Other isomers weren't searched for, and may lie lower. Thresholds of attachment aren't checked against measurements."], "members": [{"member": "e⁻ + ZrCp2Me → ZrCp2⁻ + CH3", "ωB97M-V": 2.69, "PBE0-D3(BJ)": 2.35, "r²SCAN-D4": 2.16, "B2GP-PLYP-D3(BJ)": 2.56}, {"member": "e⁻ + HfCp2Me → HfCp2⁻ + CH3", "ωB97M-V": 3.21, "PBE0-D3(BJ)": 2.8, "r²SCAN-D4": 2.62, "B2GP-PLYP-D3(BJ)": 3.02}, {"member": "e⁻ + MoCp2Me → MoCp2⁻ + CH3", "ωB97M-V": 1.34, "PBE0-D3(BJ)": 1.24, "r²SCAN-D4": 1.17, "B2GP-PLYP-D3(BJ)": 1.14}], "agreement": {"margin": 0.05, "all methods": {"on_each_member's_sign": {"agree": 3, "disagree": 0}, "on_each_pair's_order": {"agree": 3, "disagree": 0}}, "PBE0-D3(BJ) against ωB97M-V": {"on_each_member's_sign": {"agree": 3, "disagree": 0}, "on_each_pair's_order": {"agree": 3, "disagree": 0}, "mean_difference": -0.283, "mean_absolute_difference_as_percent_of_the_mean_size": 11.7, "mean_absolute_difference_in_changes_between_members_as_percent_of_their_mean_size": 16.6}, "r²SCAN-D4 against ωB97M-V": {"on_each_member's_sign": {"agree": 3, "disagree": 0}, "on_each_pair's_order": {"agree": 3, "disagree": 0}, "mean_difference": -0.43, "mean_absolute_difference_as_percent_of_the_mean_size": 17.8, "mean_absolute_difference_in_changes_between_members_as_percent_of_their_mean_size": 22.5}, "B2GP-PLYP-D3(BJ) against ωB97M-V": {"on_each_member's_sign": {"agree": 3, "disagree": 0}, "on_each_pair's_order": {"agree": 3, "disagree": 0}, "mean_difference": -0.173, "mean_absolute_difference_as_percent_of_the_mean_size": 7.2, "mean_absolute_difference_in_changes_between_members_as_percent_of_their_mean_size": 3.7}}}]}